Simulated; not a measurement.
{"formula": "SrY5Ag6", "space_group": "Cmmm", "property": "electric field gradients and quadrupole couplings", "method": {"name": "r²SCAN", "program": "dft", "known_error": "In our tests on 74 crystals, 83 quadrupole couplings of various elements lay typically 10% from the measured ones, and within 25% four times in five, though small ones can be far off."}, "caution": "Some of these results are doubtful; see the notes after them.", "structure": {"cell": {"a": 5.162, "b": 15.535, "c": 7.353}, "sites": [["Sr", "2a", 0, 0, 0], ["Y", "2d", 0, 0, 0.5], ["Y", "4i", 0, 0.3321, 0], ["Y", "4j", 0, 0.3348, 0.5], ["Ag", "4l", 0, 0.5, 0.2697], ["Ag", "8n", 0, 0.1737, 0.259]], "relaxed_in": "r²SCAN", "starting_structure": "a guess, made by putting other elements into a known structure and scaling its cell"}, "values": {"sites": null}, "ground_state": {"method": "r²SCAN", "program": "dft", "energy_above_hull_meV_per_atom": 29, "magnetic_order": "none"}, "notes_on_the_results": {"notes": ["The gradients are for atoms at rest. Vzz is the tensor's principal value of largest size, in 10²¹ V/m², and η its asymmetry. C_Q is the size of eQVzz/h, for ⁸⁷Sr, which has spin 9/2 and Q = +305 mb (Stone, IAEA, INDC(NDS)-0833, 2021). A site's number counts its element's sites in the structure's order. None is given as a value, since a gradient at Sr didn't settle.", "The gradient at Sr didn't settle, since its Vzz of about −0.67 changes by 0.19 on a coarser mesh of k-points.", "Vzz at other sites: Y1 +2.67, Y2 −2.01, Y3 −0.02, Ag1 +3.11, Ag2 +3.11. Vzz at Y3 is unsure, since it changes much with the k-points.", "At another element's site that isn't called unsure, a coarser mesh of k-points may change the gradient by up to a quarter, or by 0.04 × 10²¹ V/m² where it is small."]}, "run_times": {"this_property": ["r²SCAN single point with electric field gradients, 2 runs (12 atoms): 14 s (320 k-points) and 24 s (648 k-points) on 16 vCPUs (AMD EPYC)."]}}